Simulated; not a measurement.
{"material": "amorphous Si₆₂Zr₂₂Al₁₆ oxynitride with 25% N", "family": "silicate glasses and oxynitrides", "design": {"base": "Si", "second": "Al", "second_percent": 16, "third": "Zr", "third_percent": 22, "fourth": null, "fourth_percent": 0, "nitrogen": 25}, "nominal_atomic_percent": {"Al": 5.91, "N": 15.76, "O": 47.29, "Si": 22.91, "Zr": 8.13}, "method": "One cell of this glass, which learned potentials quenched from the melt and DFT then relaxed. One cell's values scatter about the glass's. Springs kept the hot anions from pairing. So fast a quench leaves more disorder than a real glass has, and the composition may really crystallise or unmix. VASP then calculated the cells in r²SCAN+rVV10 at one k-point, without spin. A cell counts as relaxed if no force is over 0.15 eV/Å. A learned potential proposes how the ions follow a strain or a field, and directions in which it slides are pinned. That can leave one cell's modulus a fifth too high. The moduli are Voigt's averages, an upper bound. Neighbours are counted within 1.32 times the cation's usual distance to its three nearest anions, and their means are over the cations. The mean bond length averages each kind of bond's median. The formation energy is from the elements' crystals and molecules, whose runs had their own cutoff and k-meshes, with no correction. The electrons' responses are plain r²SCAN's. The spectrum is of independent electrons on a finer mesh, with the empty bands raised by HSE06's shift. Tauc's line is fitted where α is 30,000 to 200,000 per cm, and no gap is given where it ends well below the cells' lowest transitions. The index is at 633 nm, from ε∞ in a finite field, with that spectrum's dispersion.", "check_against_measurements": {"summary": "Against measurements on dense films and bulk glasses of oxides and oxynitrides, this method's mean error, and its root-mean-square error in a change, were: density 1% low and 5% (45 cases); Young's modulus 18% low and 21% (29 cases); index 1% high and 3% (34 cases); dielectric constant κ 3% low and 37% (76 cases); Tauc gap 13% low and 23% (31 cases, and 1 with no value). Over amorphous materials of all sorts, they were 1% high and 2% for 50 bond lengths, and 1% high and 13% for 53 coordination numbers. No formation energy or thermal conductivity was compared.", "properties": {"density": {"bar": "met", "least_change_taken_as_resolved": "12%"}, "Young's modulus": {"bar": "missed, with an error in a change of 21% (23% among films), against a bar of 11% and 64% for predicting no change", "least_change_taken_as_resolved": "26%"}, "refractive index": {"bar": "missed, with an error in a change of 4.1% among films, against a bar of 3.5% and 19% for predicting no change", "least_change_taken_as_resolved": "7%"}, "dielectric constant κ": {"bar": "missed, with an error in a change of 37% (45% among films), against a bar of 15% and 90% for predicting no change", "least_change_taken_as_resolved": "45%"}, "Tauc gap": {"bar": "missed, with an error in a change of 23%, against a bar of 9% and 39% for predicting no change", "least_change_taken_as_resolved": "26%"}, "mean bond length": {"bar": "missed, with an error in a change of 2.7% among films, against a bar of 2% and 22% for predicting no change", "least_change_taken_as_resolved": "4%"}, "mean coordination number": {"bar": "missed, with an error in a change of 13% (15% among films), against a bar of 10% and 69% for predicting no change", "least_change_taken_as_resolved": "17%"}}}, "atoms_in_the_cell": {"Al": 6, "N": 16, "O": 47, "Si": 23, "Zr": 8}, "density_g_per_cm3": 3.342, "youngs_modulus_gpa": 126.111, "mean_coordination": 4.514, "mean_bond_length_angstrom": 1.824, "formation_energy_ev_per_atom": -2.565, "static_dielectric_constant": 9.004, "refractive_index": 1.838, "tauc_gap_ev": 4.514, "bulk_modulus_gpa": 86.567, "shear_modulus_gpa": 50.156, "electronic_dielectric_constant": 3.287, "hse06_gap_between_levels_at_gamma_ev": 4.028, "failures": [], "structure_from_the_learned_potential": {"cubic_cell_side_angstrom": 10.844, "positions_angstrom": {"Al": [[5.986, 8.499, 8.583], [10.759, 5.984, 5.109], [1.386, 0.232, 1.616], [5.725, 4.607, 1.745], [8.762, 3.022, 8.47], [9.75, 5.784, 7.915]], "N": [[1.794, 9.981, 3.302], [7.4, 1.891, 7.75], [1.594, 5.747, 5.685], [5.352, 2.806, 1.544], [7.841, 0.782, 2.716], [0.575, 0.824, 8.231], [0.782, 5.306, 8.313], [5.144, 0.766, 3.44], [3.288, 9.58, 9.725], [10.106, 7.193, 9.172], [1.067, 2.801, 5.726], [4.973, 1.329, 8.993], [3.402, 0.613, 1.028], [10.106, 4.372, 4.186], [2.867, 7.25, 7.833], [4.875, 7.391, 9.999]], "O": [[1.857, 9.329, 0.972], [6.886, 10.095, 8.788], [6.519, 7.561, 1.78], [2.8, 8.698, 5.469], [9.581, 1.081, 6.129], [10.738, 7.646, 4.625], [0.789, 10.33, 5.836], [0.245, 5.218, 0.077], [9.546, 9.958, 3.91], [8.281, 2.87, 5.316], [1.12, 0.786, 10.734], [7.327, 1.411, 10.351], [8.593, 7.584, 3.16], [4.382, 8.825, 1.403], [7.01, 0.491, 5.355], [8.451, 4.768, 8.717], [3.166, 2.14, 3.302], [6.401, 4.86, 6.043], [1.956, 7.112, 10.227], [5.416, 4.46, 8.672], [10.794, 8.296, 2.152], [6.513, 7.046, 7.46], [3.034, 4.409, 7.243], [8.956, 3.31, 1.812], [0.7, 3.29, 1.833], [9.88, 2.349, 9.664], [4.591, 6.1, 1.63], [9.589, 9.693, 7.413], [9.666, 10.481, 10.131], [6.833, 4.634, 3.101], [2.892, 2.047, 7.846], [6.727, 4.917, 0.346], [2.311, 7.158, 2.516], [4.78, 8.986, 7.355], [4.473, 6.815, 5.769], [6.764, 6.887, 4.627], [7.371, 7.764, 9.61], [9.933, 3.348, 7.12], [2.572, 4.823, 1.042], [10.51, 0.482, 1.851], [4.414, 2.652, 5.558], [3.177, 0.364, 5.382], [10.144, 1.937, 3.799], [9.329, 5.907, 6.204], [1.793, 3.144, 10.041], [6.595, 9.342, 3.74], [3.371, 4.904, 3.516]], "Si": [[10.631, 10.838, 6.959], [3.056, 5.763, 2.237], [1.528, 8.568, 2.407], [2.102, 10.057, 4.951], [10.637, 0.878, 9.767], [7.027, 7.871, 3.3], [5.168, 7.509, 0.862], [9.927, 8.418, 3.513], [6.667, 0.123, 3.773], [10.225, 3.344, 2.782], [9.496, 0.499, 3.058], [1.291, 4.023, 0.465], [5.995, 6.429, 6.06], [10.209, 2.855, 5.444], [3.406, 9.802, 0.569], [6.595, 0.863, 8.987], [2.076, 5.819, 7.283], [0.587, 6.32, 9.752], [4.306, 1.622, 2.129], [3.212, 7.837, 9.422], [3.74, 8.044, 6.582], [4.023, 1.422, 4.55], [7.941, 1.497, 6.189]], "Zr": [[8.998, 8.913, 9.147], [2.93, 0.857, 9.451], [1.108, 3.059, 7.917], [6.714, 5.719, 9.418], [7.896, 4.839, 4.666], [2.599, 4.007, 5.158], [4.77, 2.922, 7.675], [7.358, 2.253, 1.264]]}}, "structure_relaxed_by_dft": {"cubic_cell_side_angstrom": 10.769, "positions_angstrom": {"Al": [[5.942, 8.428, 8.561], [10.718, 5.968, 5.055], [1.374, 0.26, 1.607], [5.616, 4.575, 1.776], [8.701, 3.002, 8.405], [9.676, 5.762, 7.847]], "N": [[1.757, 9.915, 3.267], [7.349, 1.878, 7.681], [1.621, 5.699, 5.615], [5.253, 2.797, 1.538], [7.745, 0.86, 2.659], [0.552, 0.778, 8.166], [0.758, 5.267, 8.246], [5.058, 0.736, 3.424], [3.267, 9.524, 9.648], [10.017, 7.14, 9.123], [1.069, 2.746, 5.681], [4.938, 1.352, 8.942], [3.338, 0.624, 1.032], [10.086, 4.354, 4.146], [2.811, 7.226, 7.781], [4.838, 7.346, 9.928]], "O": [[1.822, 9.263, 0.942], [6.827, 10.027, 8.768], [6.514, 7.495, 1.756], [2.83, 8.596, 5.372], [9.515, 1.053, 6.058], [10.735, 7.632, 4.568], [0.758, 10.16, 5.809], [0.241, 5.144, 0.083], [9.416, 9.895, 3.843], [8.237, 2.851, 5.239], [1.114, 0.792, 10.651], [7.313, 1.457, 10.266], [8.54, 7.43, 3.232], [4.378, 8.809, 1.405], [6.941, 0.484, 5.3], [8.402, 4.736, 8.66], [3.089, 2.127, 3.324], [6.414, 4.783, 6.041], [1.946, 7.044, 10.182], [5.376, 4.48, 8.656], [10.658, 8.236, 2.09], [6.534, 6.992, 7.453], [3.02, 4.378, 7.198], [8.952, 3.355, 1.76], [0.765, 3.216, 1.813], [9.855, 2.369, 9.578], [4.565, 6.103, 1.61], [9.457, 9.607, 7.365], [9.57, 10.426, 10.1], [6.764, 4.596, 3.093], [2.873, 2.017, 7.751], [6.724, 4.731, 0.401], [2.247, 7.097, 2.497], [4.781, 8.906, 7.287], [4.436, 6.668, 5.81], [6.671, 6.838, 4.625], [7.301, 7.704, 9.651], [9.856, 3.327, 7.046], [2.593, 4.79, 1.008], [10.421, 0.489, 1.804], [4.397, 2.628, 5.528], [3.114, 0.347, 5.394], [10.085, 1.926, 3.753], [9.277, 5.905, 6.135], [1.841, 3.11, 9.941], [6.574, 9.282, 3.673], [3.425, 4.871, 3.47]], "Si": [[10.529, 10.723, 6.905], [3.04, 5.739, 2.211], [1.47, 8.512, 2.367], [2.076, 9.95, 4.915], [10.558, 0.872, 9.704], [6.976, 7.794, 3.295], [5.153, 7.5, 0.846], [9.841, 8.361, 3.487], [6.605, 0.143, 3.71], [10.198, 3.333, 2.744], [9.385, 0.521, 2.99], [1.319, 3.971, 0.446], [5.976, 6.345, 6.077], [10.14, 2.816, 5.382], [3.368, 9.753, 0.563], [6.55, 0.877, 8.93], [2.056, 5.782, 7.225], [0.571, 6.27, 9.698], [4.23, 1.616, 2.132], [3.178, 7.792, 9.364], [3.724, 7.967, 6.533], [3.97, 1.382, 4.55], [7.877, 1.486, 6.12]], "Zr": [[8.913, 8.855, 9.128], [2.913, 0.872, 9.365], [1.084, 3.027, 7.849], [6.715, 5.665, 9.43], [7.885, 4.837, 4.618], [2.598, 3.956, 5.094], [4.738, 2.952, 7.622], [7.283, 2.402, 1.204]]}}, "run_times": ["melt and quench on the learned potential PET-MAD-S 1.6 (with VASP's single points, to correct its pressure), 6 runs (100 to 103 atoms): 3,040 to 9,705 s each on 4 vCPUs (AMD EPYC, Intel Xeon).", "r²SCAN+rVV10 relaxation in VASP, 6 runs (100 to 103 atoms): 219 to 739 s each on 16 vCPUs (AMD EPYC, Intel Xeon).", "r²SCAN response to a field in VASP, 4 runs (100 to 103 atoms): 1,398 to 2,138 s each on 16 vCPUs (AMD EPYC, Intel Xeon).", "r²SCAN+rVV10 force constants in VASP, 4 runs (100 to 103 atoms): 385 to 809 s each on 16 vCPUs (AMD EPYC, Intel Xeon).", "r²SCAN+rVV10 elastic constants in VASP, 6 runs (100 to 103 atoms): 631 to 1,169 s each on 16 vCPUs (AMD EPYC).", "HSE06 levels in VASP, 4 runs (100 to 103 atoms): 152 to 258 s each on 16 vCPUs (AMD EPYC).", "r²SCAN optical spectrum in VASP, 4 runs (100 to 103 atoms): 429 to 657 s each on 16 vCPUs (AMD EPYC, Intel Xeon)."]}